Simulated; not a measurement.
{"formula": "Y3AsO6", "space_group": "Cmc2_1", "property": "surface energy and band edges", "of": {"face": "(1 1 1)", "terminations": ["O, with YO at 0.18 Å beneath it as cut", "O, with Y at 0.16 Å beneath it as cut"]}, "method": {"name": "r²SCAN on a slab", "program": "dft"}, "notes": ["The cut breaks 14.2 Y–O (2.18 to 2.71 Å) bonds per nm², for the two new faces together.", "The slab's two sides differ, so its energy and stress are their means, and any pair of numbers is in the order of the terminations.", "The slab is bare and stoichiometric. A learned potential (PET-OMat) chose its cut.", "The remaining notes are on the crystal's structure and ground state.", "The gap in r²SCAN is typically 20 to 30% too narrow, by our tests."], "caution": "Some of these results are doubtful; see the notes after them.", "values": {"mean_surface_energy_J_per_m2": null, "ionisation_energy_eV": null, "electron_affinity_eV": null}, "structure": {"cell": {"a": 8.775, "b": 11.015, "c": 5.864}, "sites": [["Y", "4a", 0, 0.0973, 0], ["Y", "8b", 0.1952, 0.3924, 0.0406], ["As", "4a", 0, 0.3243, 0.5922], ["O", "4a", 0, 0.279, 0.1281], ["O", "4a", 0, 0.4611, 0.7704], ["O", "8b", 0.1536, 0.2447, 0.7266], ["O", "8b", 0.1637, 0.0133, 0.2692]], "relaxed_in": "r²SCAN", "starting_structure": "a calculated one from the Alexandria database", "slab": {"atoms": 100, "thickness_A": 22.3, "surface_cell": {"a": 7.04, "b": 9.16, "gamma": 80.1}}}, "ground_state": {"method": "r²SCAN", "program": "dft", "energy_above_hull_meV_per_atom": 72, "magnetic_order": "none"}, "notes_on_the_results": {"notes": ["As cut, the slab has an electric field inside, from a polar cut or from charge that passes between its sides, and it wasn't relaxed. Another termination of this face needn't have one. Such a field tilts a slab's levels, and makes its energy depend on its thickness. So its figures are unreliable, and none is given as a value."], "on_the_method": {"known_error": "None applies, since it gives no value."}}, "run_times": {"this_property": ["The learned potential PET-OMat, first guess at the structure, which DFT may not use (20 atoms): 10 s on 4 vCPUs (Intel Xeon).", "The learned potential PET-OMat, screening and relaxations of candidate slabs, 5 runs (at most 128 atoms): from 1.8 min (1 face) to 12 min (13 faces) on 16 vCPUs, summing to 27 min.", "r²SCAN single point, 23 runs: from 6 s (40 atoms, 6 k-points, cell with vacuum) to 13 min (120 atoms, 32 k-points, cell with vacuum) on 16 vCPUs, summing to 68 min.", "r²SCAN single point, 6 runs: from 22 s (20 atoms, 48 k-points) to 57 s (20 atoms, 140 k-points) on 4 vCPUs (Intel Xeon), summing to 3.8 min.", "r²SCAN relaxation in a fixed cell, 6 runs (cell with vacuum): from 17 s (40 atoms, 9 k-points, 6 steps) to 4.5 min (120 atoms, 6 k-points, 10 steps) on 16 vCPUs, summing to 9.6 min.", "r²SCAN single point with band energies, 3 runs (cell with vacuum): from 1.8 min (60 atoms, 12 k-points, bands at 29 k-points) to 2.6 min (120 atoms, 6 k-points, bands at 17 k-points) on 16 vCPUs, summing to 6.4 min.", "r²SCAN single point with band energies (20 atoms, 36 k-points, bands at 1 k-point): 16 s on 4 vCPUs (Intel Xeon).", "HSE06 single point with band energies (20 atoms, 36 k-points, bands at 2 k-points): 35 s on 16 vCPUs (Intel Xeon).", "HSE06 single point, 2 runs (40 atoms, 6 k-points, cell with vacuum): 71 to 86 s each on 16 vCPUs.", "Together these used 31 vCPU-hours.", "These runs were for 7 cuts of its faces together."]}}